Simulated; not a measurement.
{"formula": "Tl3LaSm2S6", "space_group": "C2/m", "property": "refractive index and optical absorption", "method": {"name": "r²SCAN+rVV10 by independent particles, moved to HSE06's gap, without excitons, local fields, phonons or spin–orbit coupling", "program": "our DFT code", "known_error": "We have no test with 4f electrons held in the core, and in our tests on 54 other crystals with direct gaps over 1.2 eV, it missed the refractive index measured below the gap by 3% on average."}, "notes": ["If p, d or f levels of Tl form a band edge, spin–orbit coupling mixes them, which can brighten a weak or forbidden transition, though not one that parity forbids, and can shrink the spread between polarisations. The 4f electrons of Sm are held in the core, so every transition from or to them is missing, and the real crystal can absorb light below these onsets. r²SCAN+rVV10 misplaces the f levels of La, so the transitions from or to them are unreliable.", "The onsets share the error of HSE06's gap. In our tests on six semiconductors with 4f electrons in the core, HSE06's gap was narrower than the measured one, mostly an edge of absorption, by 0.35 eV on average and by up to 0.6.", "Coordinates of k are in the reciprocal axes of the conventional cell.", "The remaining notes are on the crystal's structure and ground state.", "Sm is calculated as trivalent, with its 4f electrons held in the core, so their moment and levels are left out. Its PAW file is pslibrary's, regenerated with an added f projector that was set by agreement with VASP.", "Sm's empty 4f level may really lie below the conduction band, and narrow the gap.", "The gap in r²SCAN+rVV10 is typically 20 to 30% too narrow, by our tests.", "The ground state's values with spin–orbit coupling are our DFT code's without it, plus the changes that VASP finds in r²SCAN, since our DFT code can't add it with our PAW files that hold 4f electrons in the core."], "caution": "Some of these results are doubtful; see the notes after them.", "values": {"refractive_index_at_long_wavelengths": 2.56, "electronic_permittivity": 6.53, "refractive_index_at_589_nm": 2.73, "refractive_index_at_589_nm_by_polarisation": {"along a": 2.72, "along b": 2.72, "perpendicular to the ab plane": 2.76}, "birefringence_at_long_wavelengths": 0.031, "birefringence_at_589_nm": 0.041, "abbe_number": null, "onset_of_direct_absorption_at_1_per_μm_eV": 3.18, "onset_above_band_gap_eV": 0.86, "onset_of_direct_absorption_at_10_per_μm_eV": 3.85, "direct_absorption_at_589_nm_per_μm": 0, "efficiency_of_an_ideal_solar_cell_0.5_μm_thick_by_direct_absorption_percent": 2.2}, "structure": {"cell": {"a": 7.17, "b": 12.415, "c": 7.79, "beta": 107.85}, "sites": [["Tl", "2a", 0, 0, 0], ["Tl", "4g", 0, 0.334, 0], ["La", "2d", 0, 0.5, 0.5], ["Sm", "4h", 0, 0.1666, 0.5], ["S", "4i", 0.2272, 0, 0.7045], ["S", "8j", 0.2395, 0.3293, 0.7065]], "relaxed_in": "r²SCAN+rVV10", "starting_structure": "a calculated one from the Alexandria database"}, "ground_state": {"method": "r²SCAN+rVV10", "program": "our DFT code", "energy_above_hull_meV_per_atom": 5, "magnetic_order_without_4f_moments": "none"}, "notes_on_the_results": {"notes": ["Every transition is moved up by 0.48 eV, which makes the least direct gap 2.75 eV, as in HSE06. The band gap in HSE06 is 2.32 eV, and without phonons nothing is absorbed between the two.", "The transition across r²SCAN+rVV10's least direct gap, at the zone-boundary point k = (0, 0, 0.5), is forbidden or nearly so: its Kane energy 2|p|²/m is under 0.01 eV. The first transition at that point whose mean Kane energy is 1 eV or more lies 1.52 eV higher.", "Direct absorption that is under 1 per μm, but can still matter in a thick piece, begins at the least direct gap of 2.75 eV.", "Some polarisation reaches 1 per μm at 3.13 eV, and at 3.37 eV all of them do, a spread of 0.23 eV. The first polarisation lies nearly perpendicular to the ab plane and the last along a, 87° apart.", "Up to 10 eV, the mean ε₂, smoothed by 0.1 eV, has peaks of 13 at 4.5 eV, 13 at 5.0 eV and 3.2 at 8.2 eV.", "The mean index rises by 0.1500 from 656 to 486 nm, for an Abbe number of 11.6, which doesn't count, since with phonons the crystal would absorb some of that light across its indirect gap.", "Sunlight (AM1.5G) offers 8.7 mA/cm² above the band gap of 2.32 eV, of which a film 500 nm thick on a mirror, with no reflection at its front, absorbs 1.2 by direct transitions. With only the radiative loss of a perfect absorber with that gap, a film's efficiency would be 2.2%. With so indirect a gap a real film also absorbs with a phonon's help, as silicon does, and could be far more efficient.", "Spin–orbit coupling, which is left out, narrows the least direct gap by an estimated 0.14 eV, and may move the onsets by as much."]}, "run_times": {"this_property": ["Our DFT code, HSE06 single point with band energies (12 atoms, 30 k-points, bands at 6 k-points): 4.0 min on 16 vCPUs (Intel Xeon).", "Our DFT code, r²SCAN+rVV10 single point with independent-particle optics (12 atoms, 60 k-points, 30-point k-mesh for the optics, 136 bands, k·p interpolation between the k-points): 2.8 min on 4 vCPUs (Intel Xeon).", "Our DFT code, r²SCAN+rVV10 single point with independent-particle optics (12 atoms, 60 k-points, 1 k-point for the optics, 45 empty bands): 55 s on 4 vCPUs (Intel Xeon).", "Together these used 78 vCPU-minutes."]}}